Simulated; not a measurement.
{"formula": "LiRhF6", "space_group": "R-3", "property": "surface energy and band edges", "of": {"face": "(0 1 -1 2)", "termination": "F, with 2 F at 1.25 Å beneath it as cut"}, "method": {"name": "r²SCAN on a slab, with HSE06 for the band edges that are marked so", "program": "dft", "known_error": "Magnets with a gap are untested, and on ten faces of other crystals ionisation energies were on average 0.8 eV too low in r²SCAN and 0.4 eV off in HSE06, and up to 1.7 and 1.1 too low."}, "notes": ["The slab was started in the crystal's magnetic order, and no other was tried at the face.", "The band edges are the crystal's own, and leave out the face's states in the gap.", "The moments are sizes, for each element's outermost atoms, however deep those lie. Each is within a sphere whose radius is about 0.4 of its atom's shortest bond, so a change in that bond at the face changes the value by that alone.", "The cut parts a slightly buckled plane of atoms, and a face that ends in the whole plane can have very different values.", "The cut breaks 7.6 Li–F (2.03 Å) bonds per nm², for the two new faces together.", "The slab's atoms weren't shaken in DFT, so any distortion that orders the orbitals at the face may have been missed. In our tests with a U on six faces whose ions have a choice of orbitals, shaking lowered two surface energies, by 12 and 23%.", "The slab is bare and stoichiometric. A learned potential (PET-OMat) chose its cut and starting positions, from which r²SCAN relaxed it, with its middle held. A reconstruction may have been missed.", "The remaining notes are on the crystal's structure and ground state.", "r²SCAN can choose the wrong magnetic order, or give one to a crystal that really has none."], "caution": "Some of these results are doubtful; see the notes after them.", "structure": {"cell": {"a": 4.96, "c": 13.51}, "sites": [["Li", "3a", 0, 0, 0], ["Rh", "3b", 0, 0, 0.5], ["F", "18f", 0.0154, 0.3741, 0.2472]], "relaxed_in": "r²SCAN", "starting_structure": "a measured one from the Crystallography Open Database", "slab": {"atoms": 48, "thickness_A": 21.9, "surface_cell": {"a": 4.94, "b": 5.32, "gamma": 90.2}}}, "values": {"surface_energy_J_per_m2": 0.12, "ionisation_energy_eV": 8.66, "electron_affinity_eV": 8.34, "ionisation_energy_hse06_eV": 10.21, "electron_affinity_hse06_eV": 8.25, "gap_at_face_eV": 0.14, "filled_surface_states_above_valence_top_eV": 0.17, "tensile_surface_stress_averaged_over_directions_N_per_m": 0.2, "outer_atoms_move_out_from_slab_middle_A": {"F": 0.04}, "moment_within_spheres_of_topmost_atoms_μB": {"Rh": 0.98}, "their_moment_within_spheres_in_the_crystal_μB": {"Rh": 0.99}}, "ground_state": {"method": "r²SCAN", "program": "dft", "energy_above_hull_meV_per_atom": 0, "magnetic_order": "antiferromagnetic"}, "notes_on_the_results": {"notes": ["The face is weakly bound and r²SCAN lacks long-range dispersion forces, so its surface energy may be too low.", "The remaining notes are on the crystal's structure and ground state.", "In its magnetic order, a distortion strains the crystal by up to 0.8% and shifts atoms by up to 0.02 Å, which is averaged out in the structure that is given.", "Without a U, the gap in r²SCAN of a compound with moments on an open d shell can be several times too narrow.", "The ground state leaves out spin–orbit coupling, which is strong on Rh, and can change or remove the moments, and with them the order and any gap."]}, "run_times": {"this_property": ["The learned potential PET-OMat, first guess at the structure, which DFT may not use (16 atoms): 8 s on 4 vCPUs (AMD EPYC).", "The learned potential PET-OMat, screening and relaxations of candidate slabs, 4 runs: from 2.0 min (at most 96 atoms, 1 face) to 8.1 min (at most 96 atoms, 12 faces) on 16 vCPUs (AMD EPYC), summing to 20 min.", "r²SCAN relaxation in a fixed cell, 7 runs (spin-polarised, cell with vacuum): from 69 s (32 atoms, 15 k-points, 6 steps) to 4.5 min (48 atoms, 40 k-points, 5 steps) on 16 vCPUs (AMD EPYC), summing to 18 min.", "r²SCAN single point, 12 runs (spin-polarised): from 12 s (16 atoms, 180 k-points) to 7.1 min (48 atoms, 88 k-points, cell with vacuum) on 16 vCPUs (AMD EPYC), summing to 24 min.", "r²SCAN single point with band energies, 4 runs (spin-polarised): from 11 s (16 atoms, 96 k-points, bands at 1 k-point) to 8.1 min (48 atoms, 88 k-points, bands at 29 k-points, cell with vacuum) on 16 vCPUs (AMD EPYC), summing to 18 min.", "r²SCAN single point with band energies (16 atoms, 48 k-points, bands at 1 k-point, spin-polarised): 16 s on 4 vCPUs (AMD EPYC).", "HSE06 single point with band energies (16 atoms, 48 k-points, bands at 4 k-points, spin-polarised): 64 s on 16 vCPUs (AMD EPYC).", "HSE06 single point, 3 runs (spin-polarised, cell with vacuum): from 4.2 min (32 atoms, 15 k-points) to 5.5 min (48 atoms, 8 k-points) on 16 vCPUs (AMD EPYC), summing to 14 min.", "Together these used 25 vCPU-hours.", "These runs were for 3 cuts of its faces together."]}}